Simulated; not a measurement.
{"series": "XPS lines: the O vacancy in a stack of Si₄O₅N₂ on Si(001), by its depth at interface 2, Si(001) under Si₄O₅N₂", "what_changes": "its depth. The atom with the hole differs too, as each member says", "about": "These values are gathered from the members' own records, and the series may have further members that aren't given here. A pair of members is compared in the methods that have both. The methods disagree on it if two put it in opposite orders, each by more than any stated margin, and it's otherwise too close to tell if one is within that margin. Signs are counted likewise. A percentage is null where the mean size is within the margin. Agreement between methods doesn't show that they're right.", "quantities": [{"quantity": "the change that the defect makes in an atom's O 1s binding energy, in eV, with the defect in charge 0", "methods_and_checks": ["XPS binding energies by ΔSCF in VASP 6.6.1, with plane waves to 420 eV and PAW potentials, in the screened hybrid HSE06, the meta-GGA r²SCAN and the GGA PBEsol, each self-consistent. A binding energy is the total energy with one core electron taken from one atom, less the ground state's, with the atoms held. The valence electrons relax about the hole. The hole is spherical and has no spin, and the other core electrons are frozen, so there are no multiplets, spin–orbit splittings, satellites or widths. The structures were relaxed beforehand in our DFT code's HSE06. The runs have the one k-point (¼, ¼, ¼). The electron leaves the cell, and the hole's periodic images are removed by this study's own solution of Komsa and Pasquarello's model, with the layers' calculated optical permittivities. That leaves a lone hole at its nearest interface, with the thick layer on each side going on for ever, and with any layer of under 8.5 Å between them as it is. No layer has free carriers. The defect has the lowest form that a search found near its site, from starts that were built by rule or proposed by learned potentials. It's named as it was built, and its bonds show what it became. Only a few of the added and near atoms have a hole. Most near ones were picked for a bond to an added atom or for the largest change of their potential in our DFT code, so they aren't typical. Each charge has the spin that a search for lower electronic states found in our DFT code, and keeps it with the hole. Of the charges that stayed at the defect, those given are up to three that HSE06 has lowest as the Fermi level crosses the gap of Si, with the one at its top, and the neutral one of a bare O vacancy. None under −4 was tried, and those over +4 only for some impurities and added protons. The defect's own images are removed by that model too, with static permittivities, and its cell is lined up with the clean stack at the far atoms. Each binding energy is calculated as a difference from the same line in a gas, and put on an absolute scale by the measured O 1s at 539.9 eV in H₂O (as given in Huang, J. Chem. Theory Comput., 20, 7990, 2024). A shift uses no measured value. The valence edge of Si is its bulk's, at the layer's middle in the clean stack, in each functional's own bands, and a crystal's includes spin–orbit coupling. Its distance from this cell's last filled level is our DFT code's, with r²SCAN's for PBEsol. A measurement from the Fermi level is higher by that level's height over the edge. Against measurements, this study's HSE06 values (r²SCAN's at metals) were off on average by 0.32 eV (28.4%) in 55 shifts of atoms at interfaces or defects (with the right sign in 50 of the 51 of 0.3 eV or more), 0.33 eV (12.1%) in 16 shifts between layers (with the right sign in 16 of the 16 of 0.3 eV or more) and 0.42 eV (42% of a typical shift of 1 eV) in 38 lines counted from another element's or from a metal's Fermi level. Our marks are 25% with nine right signs in ten for each of the first two groups, and 0.5 eV for the third. By those, the first misses. Without GeO₂'s values, whose miss led us to change Ge's PAW file, the first group was 0.29 eV (26.6%) off, and the first misses. 49 more measured values have no calculated one. A measured peak's assignment to a bonding is itself often inferred, and some were measured on another shell, as Ga's and Ge's 3d. Of the shifts in the first two groups, O's 12 were 0.50 eV (32.1%) off. As a test of the frozen core, HSE06's shifts between gas molecules were set against all-electron ΔSCF in PySCF: O 1s was, on average over 15 shifts, 0.02 eV (1%) off. Each value is one atom's, in one small model, and atoms of one bonding differ by a few tenths of an eV in a glass. The core is frozen but for the hole."], "members": [{"member": "a vacancy of O (built at O204), 4.8 Å into the amorphous Si₄O₅N₂ from interface 2: O229, 2.6 Å from the defect's centre, with bonds to two Si", "HSE06": -0.27, "r²SCAN": -0.28, "PBEsol": -0.27}, {"member": "a vacancy of O (built at O234), 1.3 Å into the amorphous Si₄O₅N₂ from interface 2: O221, 2.6 Å from the defect's centre, with bonds to two Si", "HSE06": -0.28, "r²SCAN": -0.28, "PBEsol": -0.25}], "agreement": {"margin": 0.1, "all methods": {"on_each_member's_sign": {"agree": 2, "disagree": 0}, "on_each_pair's_order": {"agree": 0, "disagree": 0, "too_close_to_tell": 1}}, "r²SCAN against HSE06": {"on_each_member's_sign": {"agree": 2, "disagree": 0}, "on_each_pair's_order": {"agree": 0, "disagree": 0, "too_close_to_tell": 1}, "mean_difference": -0.005, "mean_absolute_difference_as_percent_of_the_mean_size": 1.8, "mean_absolute_difference_in_changes_between_members_as_percent_of_their_mean_size": null}, "PBEsol against HSE06": {"on_each_member's_sign": {"agree": 2, "disagree": 0}, "on_each_pair's_order": {"agree": 0, "disagree": 0, "too_close_to_tell": 1}, "mean_difference": 0.015, "mean_absolute_difference_as_percent_of_the_mean_size": 5.5, "mean_absolute_difference_in_changes_between_members_as_percent_of_their_mean_size": null}}}, {"quantity": "the change that the defect makes in an atom's Si 2p binding energy, in eV, with the defect in charge 0", "methods_and_checks": ["XPS binding energies by ΔSCF in VASP 6.6.1, with plane waves to 420 eV and PAW potentials, in the screened hybrid HSE06, the meta-GGA r²SCAN and the GGA PBEsol, each self-consistent. A binding energy is the total energy with one core electron taken from one atom, less the ground state's, with the atoms held. The valence electrons relax about the hole. The hole is spherical and has no spin, and the other core electrons are frozen, so there are no multiplets, spin–orbit splittings, satellites or widths. The structures were relaxed beforehand in our DFT code's HSE06. The runs have the one k-point (¼, ¼, ¼). The electron leaves the cell, and the hole's periodic images are removed by this study's own solution of Komsa and Pasquarello's model, with the layers' calculated optical permittivities. That leaves a lone hole at its nearest interface, with the thick layer on each side going on for ever, and with any layer of under 8.5 Å between them as it is. No layer has free carriers. The defect has the lowest form that a search found near its site, from starts that were built by rule or proposed by learned potentials. It's named as it was built, and its bonds show what it became. Only a few of the added and near atoms have a hole. Most near ones were picked for a bond to an added atom or for the largest change of their potential in our DFT code, so they aren't typical. Each charge has the spin that a search for lower electronic states found in our DFT code, and keeps it with the hole. Of the charges that stayed at the defect, those given are up to three that HSE06 has lowest as the Fermi level crosses the gap of Si, with the one at its top, and the neutral one of a bare O vacancy. None under −4 was tried, and those over +4 only for some impurities and added protons. The defect's own images are removed by that model too, with static permittivities, and its cell is lined up with the clean stack at the far atoms. Each binding energy is calculated as a difference from the same line in a gas, and put on an absolute scale by the measured Si 2p at 107.3 eV in SiH₄ (as given in Ozaki, arXiv:1607.05544, 2016). A shift uses no measured value. The valence edge of Si is its bulk's, at the layer's middle in the clean stack, in each functional's own bands, and a crystal's includes spin–orbit coupling. Its distance from this cell's last filled level is our DFT code's, with r²SCAN's for PBEsol. A measurement from the Fermi level is higher by that level's height over the edge. Against measurements, this study's HSE06 values (r²SCAN's at metals) were off on average by 0.32 eV (28.4%) in 55 shifts of atoms at interfaces or defects (with the right sign in 50 of the 51 of 0.3 eV or more), 0.33 eV (12.1%) in 16 shifts between layers (with the right sign in 16 of the 16 of 0.3 eV or more) and 0.42 eV (42% of a typical shift of 1 eV) in 38 lines counted from another element's or from a metal's Fermi level. Our marks are 25% with nine right signs in ten for each of the first two groups, and 0.5 eV for the third. By those, the first misses. Without GeO₂'s values, whose miss led us to change Ge's PAW file, the first group was 0.29 eV (26.6%) off, and the first misses. 49 more measured values have no calculated one. A measured peak's assignment to a bonding is itself often inferred, and some were measured on another shell, as Ga's and Ge's 3d. Of the shifts in the first two groups, Si's 36 were 0.20 eV (10.8%) off. As a test of the frozen core, HSE06's shifts between gas molecules were set against all-electron ΔSCF in PySCF: Si 2p was, on average over 5 shifts, 0.26 eV (12%) too large. Each value is one atom's, in one small model, and atoms of one bonding differ by a few tenths of an eV in a glass. The core is frozen but for the hole."], "members": [{"member": "a vacancy of O (built at O204), 4.8 Å into the amorphous Si₄O₅N₂ from interface 2: Si164, 1.4 Å from the defect's centre, with bonds to two O, one N and one Si", "HSE06": -0.61, "r²SCAN": -0.66, "PBEsol": -0.58}, {"member": "a vacancy of O (built at O204), 4.8 Å into the amorphous Si₄O₅N₂ from interface 2: Si173, 1.4 Å from the defect's centre, with bonds to two N, one O and one Si", "HSE06": -0.65, "r²SCAN": -0.7, "PBEsol": -0.61}, {"member": "a vacancy of O (built at O216), 2.7 Å into the amorphous Si₄O₅N₂ from interface 2: Si181, 1.4 Å from the defect's centre, with bonds to two N, one O and one Si", "HSE06": -0.41, "r²SCAN": -0.48, "PBEsol": -0.4}, {"member": "a vacancy of O (built at O216), 2.7 Å into the amorphous Si₄O₅N₂ from interface 2: Si183, 1.3 Å from the defect's centre, with bonds to three O and one Si", "HSE06": -0.76, "r²SCAN": -0.82, "PBEsol": -0.72}, {"member": "a vacancy of O (built at O234), 1.3 Å into the amorphous Si₄O₅N₂ from interface 2: Si158, 1.5 Å from the defect's centre, with bonds to three N and one Si", "HSE06": -0.82, "r²SCAN": -0.86, "PBEsol": -0.77}, {"member": "a vacancy of O (built at O234), 1.3 Å into the amorphous Si₄O₅N₂ from interface 2: Si162, 1.4 Å from the defect's centre, with bonds to two Si, one N and one O", "HSE06": -0.6, "r²SCAN": -0.63, "PBEsol": -0.54}], "agreement": {"margin": 0.1, "all methods": {"on_each_member's_sign": {"agree": 6, "disagree": 0}, "on_each_pair's_order": {"agree": 11, "disagree": 0, "too_close_to_tell": 4}}, "r²SCAN against HSE06": {"on_each_member's_sign": {"agree": 6, "disagree": 0}, "on_each_pair's_order": {"agree": 11, "disagree": 0, "too_close_to_tell": 4}, "mean_difference": -0.05, "mean_absolute_difference_as_percent_of_the_mean_size": 7.8, "mean_absolute_difference_in_changes_between_members_as_percent_of_their_mean_size": 10.1}, "PBEsol against HSE06": {"on_each_member's_sign": {"agree": 6, "disagree": 0}, "on_each_pair's_order": {"agree": 11, "disagree": 0, "too_close_to_tell": 4}, "mean_difference": 0.0383, "mean_absolute_difference_as_percent_of_the_mean_size": 6.0, "mean_absolute_difference_in_changes_between_members_as_percent_of_their_mean_size": 12.1}}}]}